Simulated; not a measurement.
{"formula": "BaZn2Si2O7", "space_group": "Cmcm", "property": "point defect", "of": {"defect": "Zn on Ba's site"}, "method": {"name": "HSE06 supercell at one k-point, with the atoms held where r²SCAN left them after a search in PBEsol, and corrected for its size", "program": "VASP 6.6.1, with our DFT code for the band gap and the permittivities, and pydefect 0.10.1 for the correction", "known_error": "This sort of defect wasn't checked systematically, but donors' levels deeper than 0.1 eV were 0.3 eV from measured ones on average, and anion vacancies' 0.5 eV; it binds localised holes less deeply than our study in r²SCAN, by up to 2 eV in the widest gaps."}, "notes": ["Charges from +2 to −2 were calculated, in a supercell of 72 atoms whose images lie 10.1 Å apart. There, at one mean-value k-point, away from Γ, VASP relaxed 17 defect structures with PBEsol, and then, with r²SCAN, the best at each charge that the defect held. A relaxation stops, often at its first step in the second functional, once it is predicted to gain under 4 meV more in the first or 8 meV in the second, and that gain is counted. One that runs out of steps may have up to 50 meV left. The size correction (after Kumagai and Oba) uses a static permittivity of 8.1 to 10.4 by axis.", "The remaining notes are on the crystal's structure and ground state.", "The gap in r²SCAN is typically 20 to 30% too narrow, by our tests."], "caution": "Some of these results are doubtful; see the notes after them.", "values": {"stable_charges": null, "transition_levels": null}, "structure": {"cell": {"a": 12.96, "b": 7.838, "c": 6.625}, "sites": [["Ba", "4c", 0, 0.2335, 0.25], ["Zn", "8e", 0.2747, 0, 0], ["Si", "8g", 0.1187, 0.7962, 0.25], ["O", "4c", 0, 0.881, 0.25], ["O", "8g", 0.1929, 0.9663, 0.25], ["O", "16h", 0.1317, 0.3104, 0.5445]], "relaxed_in": "r²SCAN", "starting_structure": "a calculated one from the Materials Project"}, "ground_state": {"method": "r²SCAN", "program": "our DFT code", "energy_above_hull_meV_per_atom": 0, "magnetic_order": "none"}, "notes_on_the_results": {"notes": ["VASP then ran HSE06 on four of the defect's structures and on the perfect cell, with the atoms held. Those are the states that were stable in r²SCAN or might become so, and the hybrid hasn't tested any other charge. The valence-band top is the perfect cell's highest level, moved by r²SCAN's step from its k-point to the true top, and the gap of 5.3 eV is HSE06's by our DFT code.", "Its levels in HSE06 aren't settled, since the study in r²SCAN, with self-interaction taken out, traps a hole on it, and the hybrid binds it less than that study does, and by under 0.6 eV if at all, on a structure from that study.", "Counting from the valence-band top, the study from r²SCAN's energies, in the same gap, has (+1/0) at 1.04 eV; (0/−1) at 4.62 eV; (−1/−2) at 4.74 eV. That study's energy at a charge of +1 isn't plain r²SCAN's, whose self-interaction tends to spread a carrier. The trapped hole's energy is taken from its orbital, as calculated in the same structure without that carrier.", "These further numbers aren't settled. By HSE06's own states, at +1, 0, −1 and −2, (+1/0) lies 0.26 eV above the valence-band top, (0/−1) lies 0.60 eV below the conduction-band bottom and (−1/−2) lies 0.47 eV below the conduction-band bottom.", "An electron that might trap itself beside it wasn't sought. Places off the site weren't searched at a charge of 0, and so small an ion may lie lower at one.", "The remaining notes are on the crystal's structure and ground state.", "The crystal's relaxation began in space group Cmc2_1 with 24 atoms in the primitive cell, and ended within 0.03 Å of the higher symmetry of space group Cmcm."]}, "run_times": {"this_property": ["Our DFT code, r²SCAN single point (24 atoms, 36 k-points): 12 s on 4 vCPUs (AMD EPYC).", "Our DFT code, HSE06 single point with band energies (24 atoms, 3×3×3 k-mesh, bands at 1 k-point): 62 s on 16 vCPUs (AMD EPYC).", "Our DFT code, r²SCAN single point with band energies (24 atoms, 64 k-points, bands at 4 k-points): 19 s on 4 vCPUs (AMD EPYC).", "Our DFT code, r²SCAN DFPT Γ-point phonons, permittivity and Born charges with their ground state (24 atoms, 36 k-points, further k-points of its own for the field's response): 44 s on 16 vCPUs (AMD EPYC).", "pydefect, finite-size charge corrections, 27 runs: 2 to 4 s each on 4 vCPUs (AMD EPYC), summing to 78 s.", "Its runs, timed or not, include those on the perfect crystal, and the semilocal search for the defect's structures."]}}